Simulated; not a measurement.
{"formula": "Cd3Te2S", "space_group": "P3m1", "property": "Bader charges", "method": {"name": "r²SCAN+rVV10, with Bader's analysis of the density", "program": "our DFT code", "known_error": "In our tests on over 100 crystals, our DFT code's and VASP's mean charges of an element differed by 0.01 e in the median, and by about 0.3 e at most, in perchlorates, where our DFT code's match a calculation with all the electrons."}, "notes": ["Sites are numbered by element in the order of the structure's list, and are given only where an element's atoms differ by 0.05 e or more.", "A Bader charge is not an oxidation state: in a salt it's usually smaller, and in an alloy it also counts how the atoms share the space.", "Our own script averages the atoms' charges, and gives any maximum of the density on a bond between two like atoms of a non-metal or metalloid to those atoms.", "The values leave out spin–orbit coupling.", "The remaining notes are on the crystal's structure and ground state.", "The ground state's two gaps alone don't show whether spin–orbit coupling has inverted the bands.", "Without spin–orbit coupling, a narrow gap in r²SCAN+rVV10 of a compound of Sb, Te, Hg or Tl can be too wide as well as too narrow.", "With spin–orbit coupling a gap in r²SCAN+rVV10 is usually too narrow, unless the bands are inverted, so it needn't be nearer the real one than the gap without."], "values": {"mean_charges_e": {"Cd": 0.71, "Te": -0.6, "S": -0.93}, "charges_of_unlike_sites_e": {"Cd1": 0.6, "Cd2": 0.88, "Cd3": 0.66}, "mean_basin_volumes_Å3": {"Cd": 23.2, "Te": 42.5, "S": 32.5}}, "structure": {"cell": {"a": 4.448, "c": 10.931}, "sites": [["Cd", "1a", 0, 0, 0], ["Cd", "1b", "1/3", "2/3", 0.356], ["Cd", "1c", "2/3", "1/3", 0.6456], ["Te", "1a", 0, 0, 0.7436], ["Te", "1b", "1/3", "2/3", 0.0978], ["S", "1c", "2/3", "1/3", 0.4141]], "relaxed_in": "r²SCAN+rVV10", "starting_structure": "a calculated one from the Alexandria database"}, "ground_state": {"method": "r²SCAN+rVV10", "program": "our DFT code", "energy_above_hull_meV_per_atom": 45, "magnetic_order": "none"}, "run_times": {"this_property": ["Our DFT code, r²SCAN+rVV10 single point with Bader charges (6 atoms, 243 k-points): 20 s on 4 vCPUs (AMD EPYC)."]}}